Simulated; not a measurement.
{"formula": "C4H10ClN", "space_group": "Pnma", "property": "refractive index and optical absorption", "method": {"name": "r²SCAN+rVV10 by independent particles, moved to HSE06's gap, without excitons, local fields, phonons or spin–orbit coupling", "program": "dft", "known_error": "In our tests on three crystals of molecules or rare-gas atoms the refractive index was 6 to 9% too high, partly because their relaxed cells are denser than the measured ones."}, "notes": ["The onsets rest on HSE06's gap, which is too narrow in such crystals, and leave out excitons, which lower a real edge and so take back much of that error, or reverse it. In our two tests, that gap lay 0.3 and 0.4 eV above the measured edge of absorption.", "The remaining notes are on the crystal's structure and ground state.", "In a crystal of molecules, the gap in r²SCAN+rVV10 was typically 35 to 45% narrower than by G₀W₀ in our tests."], "caution": "The crystal's structure or ground state is in some doubt; see the notes after the results.", "values": {"refractive_index_at_long_wavelengths": 1.59, "electronic_permittivity": 2.53, "refractive_index_at_589_nm": 1.61, "refractive_index_at_589_nm_by_polarisation": {"along a": 1.61, "along b": 1.59, "along c": 1.62}, "birefringence_at_long_wavelengths": 0.023, "birefringence_at_589_nm": 0.024, "abbe_number": 61, "onset_of_direct_absorption_at_1_per_μm_eV": 6.8, "onset_above_band_gap_eV": 0.19, "onset_of_direct_absorption_at_10_per_μm_eV": 7.24, "direct_absorption_at_589_nm_per_μm": 0, "efficiency_of_an_ideal_solar_cell_0.5_μm_thick_by_direct_absorption_percent": 0.0}, "structure": {"cell": {"a": 7.085, "b": 9.151, "c": 8.716}, "sites": [["C", "8d", 0.2357, 0.1654, 0.1087], ["C", "8d", 0.2617, 0.1205, 0.9412], ["H", "4c", 0.3378, 0.25, 0.7501], ["H", "4c", 0.4974, 0.25, 0.8979], ["H", "8d", 0.1041, 0.1211, 0.1533], ["H", "8d", 0.1259, 0.105, 0.8843], ["H", "8d", 0.1521, 0.5236, 0.424], ["H", "8d", 0.1493, 0.624, 0.6795], ["N", "4c", 0.3538, 0.25, 0.8695], ["Cl", "4c", 0.268, 0.25, 0.524]], "relaxed_in": "r²SCAN+rVV10", "starting_structure": "a measured one from the Crystallography Open Database"}, "ground_state": {"method": "r²SCAN+rVV10", "program": "dft", "energy_above_hull_meV_per_atom": 99, "magnetic_order": "none"}, "notes_on_the_results": {"notes": ["Every transition is moved up by 0.95 eV, which makes the least direct gap 6.71 eV, as in HSE06. The band gap in HSE06 is 6.61 eV, and without phonons nothing is absorbed between the two.", "The transition across r²SCAN+rVV10's least direct gap, at Γ, is weak: its Kane energy 2|p|²/m is 0.34 eV, as a mean over polarisations (0.00 along a, 1.0 along b and 0.00 along c). That is summed over the 4 transitions within about 0.03 eV of the lowest. The first transition at that point whose mean Kane energy is 1 eV or more lies 0.34 eV higher.", "Some polarisation reaches 1 per μm at 6.75 eV, and at 6.87 eV all of them do, a spread of 0.12 eV. By axis, it is first reached at 6.87 eV along a, 6.75 eV along b and 6.80 eV along c.", "Up to 14 eV, the mean ε₂, smoothed by 0.1 eV, has peaks of 1.0 at 7.7 eV and 3.4 at 11.9 eV.", "The remaining notes are on the crystal's structure and ground state.", "The crystal's relaxation moved far from the starting structure.", "Its volume ends 9% smaller than in the measured structure from which it began. The calculation leaves out thermal and zero-point expansion."]}, "run_times": {"this_property": ["HSE06 single point with band energies (64 atoms, 12 k-points, bands at 7 k-points): 26 s on 16 vCPUs (AMD EPYC).", "r²SCAN+rVV10 single point with independent-particle optics (64 atoms, 36 k-points, 229 bands, k·p interpolation between the k-points): 41 s on 16 vCPUs (AMD EPYC).", "r²SCAN+rVV10 single point with independent-particle optics (64 atoms, 36 k-points, 1 k-point for the optics, 107 empty bands): 24 s on 16 vCPUs (AMD EPYC).", "Together these used 24 vCPU-minutes."]}}